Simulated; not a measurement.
{"step": "CH3C(CH3)NC* → CH3C(CH2)NC* + H*", "covered_by": "Si*, 15 in the cell, or 13.0 a nm²", "face": "NiSi(111)", "about": "Part of a network of reactions for the thermal atomic layer deposition of NiSi on itself. The slab was cut from the crystal at rev-vdW-DF2's lattice (a = 5.156, b = 3.364, c = 5.600 Å), and is 8.2 Å thick, with its lowest 57% of atoms held and Ni and Si outermost. In rev-vdW-DF2 it had the lowest surface energy, by only 1 to 3%, of 39 endings of 9 low-index faces that aren't polar, each in its smallest cell, at chemical potentials midway between those of the film's equilibria with its two neighbouring solids. In rev-vdW-DF2's tests of this slab with Cl, CO and an adatom, a finer k-mesh than the energies' moved an energy of adsorption by up to 0.01 eV (0.8%), a wider cell (where the site was the same) by 0.009 eV (0.7%), and more held layers by 0.03 eV (2.3%), where the percentages are of those energies' mean size.", "method": "Plane-wave PAW DFT in our DFT code. rev-vdW-DF2 made the structures and vibrations, from starts that learned potentials proposed, and r²SCAN+rVV10, optB88-vdW and RPBE are single points on those structures. optB88-vdW is close kin to rev-vdW-DF2, so their agreement shows little. RPBE has no dispersion, so it binds large fragments too weakly, to the slab and to each other. A star marks what is adsorbed. Energies are electronic, with no zero-point energy unless they say so. PET-MAD ran with D3 dispersion. The slab is Ni42Si48, with its lowest 51 atoms held, in a cell of 1.16 nm² by 27.5 Å, with a dipole correction. Its k-mesh is 2×2 shifted for structures and 3×3 shifted for energies, which are extrapolated from a Gaussian smearing of 0.2 eV. Each energy had a search for lower electronic states. rev-vdW-DF2's also tested for a magnet, and the other methods have spin only where it found one. In a bond or a structure the slab's atoms are marked (s) and the layer's (l), and z is from the slab's highest atom under the layer alone. Atoms count as bonded within 1.22 times the sum of their covalent radii plus 0.1 Å, and hollows of different stacking aren't told apart. Wavenumbers are with the slab held still, so by the reduced mass the stretch of a bond to one of its atoms is too low, by up to about half where that atom is much the lighter. The layer is held still too, so the stretch of a heavy atom's bond to one of its light atoms can be several times too low. The layer serves as the surface. Its atoms stay near their places in the lowest arrangement found in which all touch the slab, and none of the slab's moves by over about 1.8 Å. Each energy is taken against that layer alone. Whatever the equation names is added to the whole layer. Whether such a layer would form, or last at a process's temperature, isn't tested here. Each reactant and product is at its lowest found, in a cell of its own with the whole layer.", "the_layer_alone_in_rev-vdW-DF2": {"copies_by_their_bonds": {"Si to 2 Si": 6, "Si to 2 Ni and 1 Si": 3, "Si to 1 Ni and 2 Si": 3, "Si to 1 Ni and 1 Si": 3}, "contacts_of_bonding_length_between_copies": {"Si–Si": 21}}, "search": "The learned potential PET-MAD began 18 scans and 40 guesses with the bonds half made, and refined the lowest. DFT tried 1 of its lowest paths, and a lower one may exist. Moves between sites are taken to be faster than the step.", "known_errors": ["Against 15 barriers of small molecules on Ru, Rh, Ir and NiAl, derived from measurements (three are those of functionals that match molecular beams, one of them RPBE), the mean absolute error was 0.41 eV (46% of the mean size) in rev-vdW-DF2, 0.50 (55%) in r²SCAN+rVV10, 0.35 (39%) in optB88-vdW and 0.16 (18%) in RPBE. On average rev-vdW-DF2 put the 7 from the gas 0.56 eV (77%) too low, the 5 splittings on the surface 0.29 eV (31%) too low and the 3 recombinations 0.28 eV (22%) too high. In rev-vdW-DF2, 29 differences between them of over 0.2 eV (0.87 on average) were 58% off, and 86% had the right sign. So rev-vdW-DF2 missed our pass mark (0.2 eV and 25%, with differences under 50% off and 85% right in sign). RPBE met it. Trends between faces are barely tested. No measured case had a halogen, a precursor or a large ligand, or was on Mo or a silicide.", "That check is of clean faces. Among spectators only two values were checked, water's binding among O on Ru and CO's barrier to burning among O on Rh (with 0.44 of a layer, against the measured 0.5), and the mean absolute error was 0.18 eV (20% of the mean size) in rev-vdW-DF2, 0.33 (37%) in r²SCAN+rVV10, 0.18 (21%) in optB88-vdW and 0.27 (30%) in RPBE. These are too few for a pass.", "A lower arrangement may exist. A fragment that is no step's reactant has seldom had such a start.", "Of 161 random states and tops on covered faces, a search twice as long from another seed found one lower by over 0.1 eV for 29 (18%), by 1.12 eV at most, and only a higher one for 25. It found one for 1 of the 2 that had none.", "In 14 random cases with no spin in the narrower cells, VASP's r²SCAN+rVV10 gave the saddles' heights over their two ends within 0.008 eV of this program's on average (1.0% of their mean size), and 0.04 eV at worst."], "outcome": "The top is a saddle that was converged on DFT's forces, with a negative curvature along its mode. DFT relaxations from its two sides gave the structures before and after it. Those could stop at 0.05 eV/Å, so either may be a shelf and no true minimum.", "top_above_the_reactants_eV": {"covered": {"rev-vdW-DF2": 0.84, "r²SCAN+rVV10": 1.0, "optB88-vdW": 0.79, "RPBE": 0.92, "range": "0.21 eV, 24% of their mean size (0.21 eV without RPBE)"}, "clean": {"rev-vdW-DF2": 1.49, "r²SCAN+rVV10": 1.54, "optB88-vdW": 1.46, "RPBE": 1.61}}, "top_above_the_products_eV": {"covered": {"rev-vdW-DF2": 0.98, "r²SCAN+rVV10": 1.05, "optB88-vdW": 0.97, "RPBE": 1.11, "range": "0.14 eV, 14% of their mean size (0.08 eV without RPBE)"}, "clean": {"rev-vdW-DF2": 1.76, "r²SCAN+rVV10": 2.02, "optB88-vdW": 1.67, "RPBE": 1.64}}, "reaction_energy_eV": {"covered": {"rev-vdW-DF2": -0.14, "r²SCAN+rVV10": -0.04, "optB88-vdW": -0.18, "RPBE": -0.19, "range": "0.15 eV, 109% of their mean size (0.14 eV without RPBE)", "signs": "agree"}, "clean": {"rev-vdW-DF2": -0.27, "r²SCAN+rVV10": -0.48, "optB88-vdW": -0.21, "RPBE": -0.04}}, "rise_of_the_top_from_the_clean_face_eV": {"rev-vdW-DF2": 0.06, "r²SCAN+rVV10": 0.38, "optB88-vdW": -0.04, "RPBE": -0.03, "range": "0.42 eV, 329% of their mean size (0.42 eV without RPBE)", "signs": "differ"}, "rates": {"about": "By transition-state theory, at kT/h over the highest in free energy of the top and the two sides, with no tunnelling, diffusion or count of equivalent paths. Where two fragments meet, a constant is per site, and is to be multiplied by both coverages. The adsorbate's atoms vibrate harmonically on a rigid slab, with imaginary modes and those under 50 cm⁻¹ raised to that, which understates the entropy of what is loosely bound. They leave out the layer's own vibrations and the entropy of its arrangements.", "°C": [200, 300, 400], "forward": {"rev-vdW-DF2_zero_point_change_to_the_top_eV": -0.16, "rev-vdW-DF2_prefactor_over_the_top_at_300_°C_per_s": "8.4e+11", "log10_rate_constant_per_s": {"rev-vdW-DF2": [4.6, 5.9, 6.8], "r²SCAN+rVV10": [2.9, 4.5, 5.6], "optB88-vdW": [5.1, 6.3, 7.2], "RPBE": [3.8, 5.2, 6.2], "range": [2.2, 1.8, 1.6], "range_without_RPBE": [2.2, 1.8, 1.6]}}, "backward": {"rev-vdW-DF2_zero_point_change_to_the_top_eV": -0.06, "rev-vdW-DF2_prefactor_over_the_top_at_300_°C_per_s": "3.8e+12", "log10_rate_constant_per_s": {"rev-vdW-DF2": [2.7, 4.5, 5.7], "r²SCAN+rVV10": [2.0, 3.9, 5.2], "optB88-vdW": [2.9, 4.6, 5.8], "RPBE": [1.3, 3.3, 4.7], "range": [1.6, 1.3, 1.1], "range_without_RPBE": [0.9, 0.7, 0.6]}}}, "in_rev-vdW-DF2": {"apart": {"CH3C(CH3)NC*": "C to 2 Si; N to 1 Si", "CH3C(CH2)NC*": "C to 3 Si; C to 1 Si", "H*": "H to 1 Si"}, "along_the_path": {"before": {"eV_against_the_top_on_the_structures_mesh": -0.84, "parting_C8–H10_Å": 1.1, "bonded": "C to 2 Si; N to 1 Si"}, "top": {"eV_against_the_top_on_the_structures_mesh": 0.0, "parting_C8–H10_Å": 1.59, "bonded": "C to 2 Si; N to 1 Si; H to 1 Si"}, "after": {"eV_against_the_top_on_the_structures_mesh": -0.49, "parting_C8–H10_Å": 3.52, "bonded": "C to 2 Si; N to 1 Si; H to 1 Si"}}, "at_the_top": {"bonds_to_the_slab_Å": {"C1–Si(l)": [1.83, 1.85], "N2–Si(l)": [1.86], "H10–Si(l)": [1.69]}, "own_bonds_Å": {"C1–N2": 1.43, "N2–C3": 1.37, "C3–C4": 1.5, "C3–C8": 1.39}, "bader_charge_e": -2.41, "bader_charges_e": {"C1": -1.25, "N2": -1.41, "C3": 0.44, "C4": 0.03, "C8": -0.08}, "work_function_eV": {"the_layer_alone": 4.43, "with_it": 4.04}, "wavenumbers_cm-1": "985i 101 126 180 217 252 278 332 399 472 517 647 657 747 825 855 942 991 997 1034 1113 1131 1315 1352 1364 1410 1425 1502 2928 2990 3032 3038 3122", "structure_Å": "C1 0.00 0.00 2.69; N2 -1.24 0.49 3.20; C3 -1.26 1.24 4.34; C4 -0.01 1.29 5.17; H5 -0.23 1.68 6.17; H6 0.45 0.29 5.24; H7 0.75 1.95 4.71; C8 -2.33 2.08 4.67; H9 -2.37 2.47 5.68; H10 -1.97 3.41 3.89; H11 -3.29 1.95 4.17; Si(l) 0.28 -1.60 1.85; Si(l) 1.11 1.13 1.74; Si(l) -2.62 0.29 1.96; Si(l) -1.75 4.32 2.49"}}, "doubts": ["Some of these results are doubtful; see the notes after them."], "notes_on_the_results": {"doubts": ["CH3C(CH2)NC* moves an atom of the slab or the layer by 1.16 Å, so it doesn't simply lie on the face as that was cut.", "CH3C(CH2)NC* on the clean face moves an atom of the slab by 1.05 Å, so it doesn't simply lie on the face as that was cut."]}, "run_times": ["a search for a fragment's layers with the learned potential PET-MAD (111 atoms): 1,681 s on 16 vCPUs (AMD EPYC).", "anneals by molecular dynamics, and relaxations with a learned potential, and not DFT (105 atoms): 44 s on one shared H100.", "relaxations with a learned potential, and not DFT (105 atoms): 4 s on one shared H100.", "rev-vdW-DF2 relaxation of a slab in our DFT code, 4 runs (105 atoms): 53 to 197 s each on 16 vCPUs (AMD EPYC, Intel Xeon).", "rev-vdW-DF2 single point on a slab in our DFT code, with a search for lower electronic states, 4 runs (105 to 116 atoms): 46 to 740 s each on 16 vCPUs (AMD EPYC, Intel Xeon).", "a search for a fragment's poses with the learned potential PET-MAD (116 atoms): 1,105 s on 16 vCPUs (AMD EPYC).", "a search for a step's saddles with the learned potential PET-MAD (116 atoms): 1,419 s on 16 vCPUs (AMD EPYC).", "rev-vdW-DF2 search for a saddle and its ends in our DFT code, with the learned potential PET-MAD choosing the steps (116 atoms): 792 s on 16 vCPUs (AMD EPYC).", "r²SCAN+rVV10 single point on a slab in our DFT code, with a search for lower electronic states, 2 runs (105 to 116 atoms): 176 to 355 s each on 16 vCPUs (AMD EPYC, Intel Xeon).", "optB88-vdW single point on a slab in our DFT code, with a search for lower electronic states, 2 runs (105 to 116 atoms): 111 to 203 s each on 16 vCPUs (Intel Xeon).", "RPBE single point on a slab in our DFT code, with a search for lower electronic states, 2 runs (105 to 116 atoms): 66 to 92 s each on 16 vCPUs (Intel Xeon).", "rev-vdW-DF2 force constants of an adsorbate by finite differences in our DFT code, 2 runs (116 atoms): 522 to 598 s each on 16 vCPUs (AMD EPYC)."]}